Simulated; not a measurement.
{"formula": "BN", "space_group": "F-43m", "property": "relaxed structure and ground state", "method": {"name": "MS2", "program": "VASP 6.6.1", "in_general": "The crystal is relaxed with density functional theory in VASP, a plane-wave PAW code, using MS2, a meta-GGA functional, with spin. DFT starts from a learned potential's guess (PET-MAD or PET-OMat) where that lies near the starting structure, and from the starting structure too where the guess goes far. A few collinear magnetic orders are tried wherever a moment survives, and the relaxation keeps the starting symmetry unless such an order lowers it. All this is at 0 K, for perfectly ordered crystals, without zero-point energy, spin–orbit coupling, a Hubbard U or long-range dispersion forces. VASP gives the energies, forces and stresses, and our own optimiser moves the atoms and the cell, with the stress corrected for the finite cutoff. In our tests, runs on one structure settled in states up to 0.17 eV per atom apart, and volumes were up to 8% too small."}, "structure": {"cell": {"a": 3.602}, "sites": [["B", "4a", 0, 0, 0], ["N", "4c", 0.25, 0.25, 0.25]], "relaxed_in": "MS2", "starting_structure": "a measured one from the Crystallography Open Database", "before_relaxation": {"space_group": "F-43m", "cell": {"a": 3.615}, "sites": [["B", "4a", 0, 0, 0], ["N", "4c", 0.25, 0.25, 0.25]]}}, "values": {"volume_Å3_per_atom": 5.84, "density_g_per_cm3": 3.53, "formation_energy_eV_per_atom": -1.298, "band_gap_eV": 5.01, "least_direct_gap_eV": 9.88, "magnetic_order": "none"}, "measured": ["Measured at an unlisted temperature: a = 3.615 Å (Wyckoff, Crystal Structures, volume 1, 1963; COD 9008834). That crystal was made under high pressure. The relaxed volume is 1.1% smaller."], "notes_on_the_results": {"notes": ["Relaxed BN: space group F-43m, 2 atoms in the primitive cell, 5.84 Å³ per atom, 3.53 g/cm³", "Neighbours: B has 4 N at 1.56 Å. N has 4 B at 1.56 Å.", "Formation energy: −1.298 eV per atom, from α-rhombohedral B (space group R-3m) and N₂ molecules.", "Magnetism: no moments survive from a start with parallel spins.", "Band gap (MS2): 5.01 eV, indirect, from Γ to X. The least direct gap is 9.88 eV, at Γ."]}, "run_times": {"this_calculation": ["VASP, MS2 single point, 2 runs (2 atoms): 7 s (12×12×12 k-mesh) and 9 s (7×7×7 k-mesh, spin-polarised, light settings) on 4 vCPUs (AMD EPYC).", "The learned potential PET-OMat, finite-difference Hessian to precondition DFT's relaxation (2 atoms): 6 s on 4 vCPUs (AMD EPYC).", "VASP, MS2 relaxation (2 atoms, 7×7×7 k-mesh, 3 steps): 14 s on 4 vCPUs (AMD EPYC).", "VASP, MS2 single point with band energies (2 atoms, 9×9×9 k-mesh, bands at 150 k-points): 21 s on 4 vCPUs (AMD EPYC).", "Together these used 3.8 vCPU-minutes."]}}